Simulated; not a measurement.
{"formula": "CaSc2O4", "space_group": "Pnma", "property": "Seebeck coefficient against doping and temperature", "of": {"carriers": "electrons"}, "method": {"name": "Boltzmann equation at a constant relaxation time, on r²SCAN's bands with spin–orbit coupling", "program": "The DFT code and BoltzTraP2 26.3.1", "known_error": "In our only tests with gaps over 1 eV in r²SCAN, on three oxides and TiCoSb, whose gaps reach 2.2 eV, it fell short of all 14 measured coefficients, typically by a third. Our checks add no k-points between the lines that a note describes, so a value can occasionally be off by several times what they show, above all where many bands cross near an edge, as in a supercell."}, "notes": ["Each mass is that of one parabolic band with as many electrons and the same conductivity or Seebeck coefficient.", "The values without an axis are for grains of all orientations side by side.", "While one sign of carrier conducts, the coefficient depends on how the relaxation time changes with energy, and not on its length. The second set of values has scattering in proportion to the density of states, which in doped crystals missed measurements by more, nearly always falling short, and sometimes had the wrong sign.", "The highest power factor is sought among the dopings of 10¹⁷ to 10²¹ per cm³ that give the coefficient the carriers' own sign, and leave the Fermi level within 0.5 eV of the gap.", "Doping only moves the Fermi level in the static crystal's bands, which is crude at 10²¹ per cm³. Phonon drag and polarons are left out, and whether the crystal can be so doped or so heated isn't calculated.", "The remaining notes are on the crystal's structure and ground state.", "The gap in r²SCAN is typically 20 to 30% too narrow, by our tests."], "structure": {"cell": {"a": 9.44, "b": 3.138, "c": 11.095}, "sites": [["Ca", "4c", 0.2443, 0.25, 0.1527], ["Sc", "4c", 0.0701, 0.25, 0.3876], ["Sc", "4c", 0.0802, 0.25, 0.893], ["O", "4c", 0.08, 0.25, 0.5756], ["O", "4c", 0.2923, 0.25, 0.8281], ["O", "4c", 0.3765, 0.25, 0.524], ["O", "4c", 0.4781, 0.25, 0.284]], "relaxed_in": "r²SCAN", "starting_structure": "a measured one from the Crystallography Open Database"}, "values": {"net_doping_per_cm3": [1e+18, 1e+19, 1e+20, 1e+21], "seebeck_coefficient_microvolt_per_K": {"300 K": [-510, -314, -138, -36], "600 K": [-604, -406, -216, -67], "900 K": [-657, -459, -265, -99]}, "seebeck_coefficient_with_scattering_by_density_of_states_microvolt_per_K": {"300 K": [-460, -265, -99, -15], "600 K": [-550, -353, -166, -30], "900 K": [-601, -403, -210, -50]}, "seebeck_coefficient_by_axis_microvolt_per_K": {"a": {"300 K": [-506, -310, -139, -28], "600 K": [-600, -402, -212, -50], "900 K": [-646, -448, -253, -75]}, "b": {"300 K": [-511, -315, -138, -41], "600 K": [-607, -409, -220, -79], "900 K": [-666, -468, -274, -114]}, "c": {"300 K": [-509, -313, -136, null], "600 K": [-600, -402, -211, null], "900 K": [-647, -449, -254, null]}}, "conductivity_over_relaxation_time_1e18_per_ohm_m_s": {"300 K": [0.027, 0.27, 2.6, 22], "600 K": [0.025, 0.25, 2.5, 21], "900 K": [0.024, 0.24, 2.3, 20]}, "conductivity_over_relaxation_time_by_axis_1e18_per_ohm_m_s": {"a": {"300 K": [0.014, 0.14, 1.4, 11], "600 K": [0.013, 0.13, 1.3, 10], "900 K": [0.012, 0.12, 1.2, 9.0]}, "b": {"300 K": [0.043, 0.43, 4.3, 38], "600 K": [0.042, 0.42, 4.1, 38], "900 K": [0.04, 0.4, 4.0, 37]}, "c": {"300 K": [0.022, 0.22, 2.2, null], "600 K": [0.021, 0.21, 2.1, null], "900 K": [0.019, 0.19, 1.9, null]}}, "fermi_level_above_the_conduction_band_bottom_eV": {"300 K": [-0.09, -0.03, 0.06, 0.28], "600 K": [-0.23, -0.11, 0.02, 0.27], "900 K": [-0.4, -0.22, -0.03, 0.25]}, "conductivity_mass_in_electron_masses": {"300 K": [1.1, 1.1, 1.1, 1.3], "600 K": [1.1, 1.1, 1.1, 1.3], "900 K": [1.2, 1.2, 1.2, 1.4]}, "seebeck_mass_in_electron_masses": {"300 K": [1.1, 1.1, 1.2, 1.2], "600 K": [1.2, 1.2, 1.2, 1.2], "900 K": [1.2, 1.2, 1.2, 1.2]}, "highest_power_factor_over_relaxation_time_1e10_W_per_m_K2_s": {"300 K": 5.0, "600 K": 13, "900 K": 22}, "doping_at_that_power_factor_per_cm3": {"300 K": 1e+20, "600 K": 3e+20, "900 K": 4e+20}, "seebeck_coefficient_at_that_power_factor_microvolt_per_K": {"300 K": -128, "600 K": -138, "900 K": -153}, "gap_of_these_bands_eV": 4.03}, "ground_state": {"method": "r²SCAN", "program": "dft", "energy_above_hull_meV_per_atom": 0, "magnetic_order": "none"}, "notes_on_the_results": {"notes": ["The bands have a gap of 4.03 eV, against a gap of 4.03 eV without spin–orbit coupling.", "Within 0.3 eV of their bottom, the conduction bands have minima at Γ (one valley).", "The sums count the calculated bands' states within 1.2 eV of the band edges, with BoltzTraP2's limit on the Fermi function's argument (fd._FD_XMAX) set to 60. For the second set, our script finds the mean squared velocity at each energy in bins of 0.005 meV, on up to eight randomly shifted k-meshes.", "BoltzTraP2 interpolated the bands from 202 k-points that symmetry leaves distinct, and misses further points near the edges by about 2 meV. The crystal's lattice planes lie up to 11.1 Å apart, so each k-point near a band edge was put on a line of 12 across the zone, at right angles to those planes. As a check, the sums were repeated with lines of half as many, and with a Fourier series that is smoother from one line to the next, each time with other random shifts. That changes the given tables of Seebeck coefficients and conductivities by 5% or less, with a coefficient's size taken as at least 86 μV/K and at most 500. Any that it changes by over 5%, or doesn't give, is null, as is an axis's coefficient wherever its conductivity is. So is any mass or power factor that rests on one, or itself changes by over 10%, or whose best doping isn't settled."]}, "run_times": {"this_property": ["r²SCAN+SOC single point with band energies, 4 runs (28 atoms, 32 k-points): from 26 s (bands at 13 k-points) to 2.4 min (bands at 118 k-points) on 16 vCPUs, summing to 4.8 min.", "BoltzTraP2, band interpolation and Boltzmann transport, 3 runs (28 atoms, 27 bands): from 40 s (202 irreducible k-points) to 42 s (119 irreducible k-points) on 4 vCPUs (AMD EPYC), summing to 2.0 min.", "BoltzTraP2, band interpolation and search for valleys (28 atoms, 27 bands, 90 irreducible k-points): 3 s on 4 vCPUs (AMD EPYC).", "Together these used 85 vCPU-minutes."]}}